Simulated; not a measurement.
{"series": "Loss of H from MoHZ5 as a radical, in the gas", "what_changes": "the ligand Z, which stays", "about": "These values are gathered from the members' own records, and the series may have further members that aren't given here. A pair of members is compared in the methods that have both. The methods disagree on it if two put it in opposite orders, each by more than any stated margin, and it's otherwise too close to tell if one is within that margin. Signs are counted likewise. A percentage is null where the mean size is within the margin. Agreement between methods doesn't show that they're right.", "quantities": [{"quantity": "the reaction's enthalpy at 298 K, in kJ/mol", "methods_and_checks": ["Single points, in Gaussian bases, on PBE0-D3(BJ) structures, with shared vibrational and spin–orbit terms. CCSD(T) is in a triple-zeta basis, with MP2's correction to quadruple zeta. A member may never have been made. The check that follows covers only the members that are marked as within it. On 30 measured transition metals' bond enthalpies (nearly all to F, Cl or methyl, and none of them to Zr or Hf), ωB97M-V is off by a mean of 18 kJ/mol (4.8%), and passes the marks that were set beforehand."], "members": [{"member": "MoH6 (Z = H)", "ωB97M-V": 253.9, "PBE0-D3(BJ)": 249.1, "r²SCAN-D4": 253.8, "ωB97M(2)": 263.5, "CCSD(T)": 263.9}, {"member": "MoHF5 (Z = F)", "ωB97M-V": 111.8, "PBE0-D3(BJ)": 113.7, "r²SCAN-D4": 143.9, "ωB97M(2)": 117.9, "CCSD(T)": 122.3}], "agreement": {"margin": 4.0, "all methods": {"on_each_member's_sign": {"agree": 2, "disagree": 0}, "on_each_pair's_order": {"agree": 1, "disagree": 0}}, "PBE0-D3(BJ) against ωB97M-V": {"on_each_member's_sign": {"agree": 2, "disagree": 0}, "on_each_pair's_order": {"agree": 1, "disagree": 0}, "mean_difference": -1.45, "mean_absolute_difference_as_percent_of_the_mean_size": 1.8, "mean_absolute_difference_in_changes_between_members_as_percent_of_their_mean_size": 4.7}, "r²SCAN-D4 against ωB97M-V": {"on_each_member's_sign": {"agree": 2, "disagree": 0}, "on_each_pair's_order": {"agree": 1, "disagree": 0}, "mean_difference": 16.0, "mean_absolute_difference_as_percent_of_the_mean_size": 8.8, "mean_absolute_difference_in_changes_between_members_as_percent_of_their_mean_size": 22.7}, "ωB97M(2) against ωB97M-V": {"on_each_member's_sign": {"agree": 2, "disagree": 0}, "on_each_pair's_order": {"agree": 1, "disagree": 0}, "mean_difference": 7.85, "mean_absolute_difference_as_percent_of_the_mean_size": 4.3, "mean_absolute_difference_in_changes_between_members_as_percent_of_their_mean_size": 2.5}, "CCSD(T) against ωB97M-V": {"on_each_member's_sign": {"agree": 2, "disagree": 0}, "on_each_pair's_order": {"agree": 1, "disagree": 0}, "mean_difference": 10.2, "mean_absolute_difference_as_percent_of_the_mean_size": 5.6, "mean_absolute_difference_in_changes_between_members_as_percent_of_their_mean_size": 0.4}}}, {"quantity": "the length of the bond that breaks, in Å", "methods_and_checks": ["Relaxed in PBE0-D3(BJ), in the DFT code. On 33 measured gas-phase bond lengths, PBE0-D3(BJ) is off by a mean of 0.009 Å (0.5%), and passes the marks that were set beforehand."], "members": [{"member": "MoH6 (Z = H)", "PBE0-D3(BJ)": 1.681}, {"member": "MoHF5 (Z = F)", "PBE0-D3(BJ)": 1.656}]}]}